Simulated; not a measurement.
{"formula": "HfB12", "space_group": "Fm-3m", "property": "surface energy and work function", "of": {"face": "(1 1 1)", "terminations": ["6 B, with 3 B at 1.45 Å beneath it as cut", "3 B, with Hf at 0.68 Å beneath it as cut"]}, "method": {"name": "r²SCAN on a slab", "program": "dft", "known_error": "In our r²SCAN tests, work functions were 0.2 eV too low on average and up to 0.7 (37 faces of 16 crystals), and five elements' mean surface energies within 21% of measurement; compounds' are untested."}, "notes": ["The surface stress is rough: in our test on one face of a metal, it went from 0.8 to 1.9 N/m with the mesh and the thickness.", "The cut breaks 25.5 B–B (1.77 Å) and 25.5 Hf–B (2.74 Å) bonds per nm², for the two new faces together.", "The slab's two sides differ, so its energy and stress are their means, and any pair of numbers is in the order of the terminations.", "The slab is bare and stoichiometric. A learned potential (PET-OMat) chose its cut and starting positions, from which r²SCAN relaxed it, with its middle held. A reconstruction may have been missed, and no other thickness was tried.", "The values leave out spin–orbit coupling."], "values": {"mean_surface_energy_J_per_m2": 2.97, "work_function_eV": [6.19, 5.34], "mean_tensile_surface_stress_averaged_over_directions_N_per_m": 1.8, "outer_atoms_move_out_from_slab_middle_A": [{"B": 0.03}, {"B": -0.11}]}, "structure": {"cell": {"a": 7.373}, "sites": [["Hf", "4a", 0, 0, 0], ["B", "48i", 0.5, 0.1698, 0.1698]], "relaxed_in": "r²SCAN", "starting_structure": "a calculated one from the Materials Project", "slab": {"atoms": 39, "thickness_A": 12.8, "surface_cell": {"a": 5.21, "b": 5.21, "gamma": 120.0}}}, "ground_state": {"method": "r²SCAN", "program": "dft", "energy_above_hull_meV_per_atom": 52, "magnetic_order": "none"}, "run_times": {"this_property": ["The learned potential PET-OMat, first guess at the structure, which DFT may not use (13 atoms): 9 s on 4 vCPUs (AMD EPYC).", "The learned potential PET-OMat, screening and relaxations of candidate slabs, 3 runs (at most 112 atoms): from 81 s (1 face) to 3.7 min (7 faces) on 16 vCPUs, summing to 7.3 min.", "r²SCAN relaxation in a fixed cell, 4 runs (cell with vacuum): from 29 s (39 atoms, 49 k-points, 5 steps) to 12 min (52 atoms, 35 k-points, 20 steps) on 16 vCPUs (AMD EPYC), summing to 24 min.", "r²SCAN single point, 6 runs: from 13 s (39 atoms, 121 k-points, cell with vacuum) to 93 s (104 atoms, 44 k-points, cell with vacuum) on 16 vCPUs (AMD EPYC), summing to 5.8 min.", "r²SCAN single point, 2 runs (13 atoms): 24 s (1,936 k-points) and 51 s (2,200 k-points) on 4 vCPUs (AMD EPYC).", "Together these used 10 vCPU-hours.", "These runs were for 4 cuts of its faces together."]}}